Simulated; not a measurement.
{"formula": "CsLi2(OH)3", "space_group": "P2_1/m", "property": "band gap", "method": {"name": "HSE06, without phonons or spin–orbit coupling, but for the values that name the coupling", "program": "dft"}, "caution": "The crystal's structure or ground state is in some doubt; see the notes after the results.", "values": {"band_gap_eV": 6.15, "gap_type": "direct", "valence_top_at": "Γ", "conduction_bottom_at": "Γ", "least_direct_gap_eV": 6.15, "band_gap_with_spin_orbit_eV": 6.14}, "structure": {"cell": {"a": 6.321, "b": 5.291, "c": 6.354, "beta": 106.16}, "sites": [["Cs", "2e", 0.1563, 0.25, 0.2747], ["Li", "4f", 0.3497, 0.0035, 0.8156], ["O", "2e", 0.1182, 0.25, 0.7881], ["O", "2e", 0.5977, 0.25, 0.9295], ["O", "2e", 0.6838, 0.25, 0.4093], ["H", "2e", -0.0066, 0.25, 0.6592], ["H", "2e", 0.6219, 0.25, 0.5312], ["H", "2e", 0.7307, 0.25, 0.8842]], "relaxed_in": "r²SCAN", "starting_structure": "a calculated one from the Materials Project"}, "ground_state": {"method": "r²SCAN", "program": "dft", "energy_above_hull_meV_per_atom": 0, "band_gap_eV": 5.12, "magnetic_order": "none"}, "notes_on_the_results": {"notes": ["The gap with spin–orbit coupling is HSE06's, less the 0.01 eV that the coupling takes from the gap in r²SCAN on this structure.", "The remaining notes are on the crystal's structure and ground state.", "Learned potentials relaxed some other structures of this formula and put them higher, and DFT didn't calculate them, so one may still be lower."], "on_the_method": {"known_error": "In our tests on 19 crystals other than halides to which it gave over 6 eV, HSE06 missed the measured gap, mostly an edge of absorption, by 0.65 eV on average, and was usually too narrow."}}, "run_times": {"this_property": ["HSE06 single point with band energies (18 atoms, 24 k-points, bands at 5 k-points): 15 s on 16 vCPUs (Intel Xeon).", "r²SCAN+SOC single point with band energies (18 atoms, 54 k-points, with a search for the band edges over many further k-points): 13 s on 16 vCPUs (AMD EPYC).", "Together these used 7.5 vCPU-minutes.", "Of these, the runs added for a study of the band edges with spin–orbit coupling (methods run: r²SCAN+SOC) used 3.5 vCPU-minutes.", "A calculation may also rest on runs that weren't added for it."]}}